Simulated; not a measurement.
{"formula": "Cs2Se3S2", "space_group": "C2/m", "property": "plasma frequency and Fermi velocity", "method": {"name": "r²SCAN+rVV10", "program": "The DFT code and BoltzTraP2 26.3.1", "known_error": "In our tests on 28 metals, its plasma frequencies missed the measured ones by 13% in the median and were mostly too high, most of all in the magnets Fe and FeSn, at 1.7 and 2.6 times the measured."}, "caution": "Some of these results are doubtful; see the notes after them.", "structure": {"cell": {"a": 17.818, "b": 5.239, "c": 5.296, "beta": 101.37}, "sites": [["Cs", "4i", 0.3843, 0, 0.6668], ["Se", "2a", 0, 0, 0], ["Se", "4i", 0.231, 0, 0.0318], ["S", "4i", 0.1155, 0, 0.7958]], "relaxed_in": "r²SCAN+rVV10", "starting_structure": "a calculated one from the Alexandria database"}, "values": {"plasma_frequency_eV": null, "rms_fermi_velocity_1e5_m_per_s": null, "resistivity_times_mean_free_path_1e-16_ohm_m2": null}, "ground_state": {"method": "r²SCAN+rVV10", "program": "dft", "energy_above_hull_meV_per_atom": 79, "magnetic_order": "none"}, "notes_on_the_results": {"notes": ["The sums over the Fermi surface are at 300 K, without spin–orbit coupling. The plasma frequency is Drude's, unscreened. All electrons are taken to have one mean free path λ, which isn't calculated. Correlations that make electrons heavier are left out. The figures below failed a check, so they are only a guide, and aren't given as values.", "The plasma frequency is 2.33 eV along b, 0.67 at 2° from a and 0.20 at 2° from the normal to the ab plane, with a root mean square of 1.40. The root-mean-square velocity is 5.40 × 10⁵ m/s. On their own k-mesh, these sums have 0.089 states per eV and atom at the Fermi level.", "The resistivity times λ is 56.4 × 10⁻¹⁶ Ω m² along b, 578 at 3° from a and 3800 at 3° from the normal to the ab plane, with a harmonic mean of 152. A product of over 999 isn't given as a value, since it is only rough, and the k-mesh's noise can make it far too low.", "These figures aren't settled: between the two densest k-meshes that were used, the lowest, the middle and the highest plasma frequency differ by 0.15, 0.08 and 0.32 eV, and their root mean square by 13%.", "These figures fail our check of the slopes at some points, where the interpolated ones are about 17% too shallow.", "The remaining notes are on the crystal's structure and ground state.", "The ground state's bands, in r²SCAN+rVV10, touch or overlap only slightly, and that functional can close a real gap."]}, "run_times": {"this_property": ["r²SCAN+rVV10 single point with band energies, 16 runs (7 atoms, 216 k-points): from 10 s (bands at 320 k-points) to 95 s (bands at 3,161 k-points) on 16 vCPUs (Intel Xeon), summing to 12 min.", "BoltzTraP2, band interpolation and Boltzmann transport, 4 runs (7 atoms, 2 bands): from 3 s (95 irreducible k-points) to 12 s (1,876 irreducible k-points) on 4 vCPUs (AMD EPYC), summing to 21 s.", "BoltzTraP2, band interpolation and Boltzmann transport, 2 runs (7 atoms, 2 bands): 67 s (5,572 irreducible k-points) and 12 min (15,806 irreducible k-points) on 32 vCPUs.", "Together these used 10 vCPU-hours."]}}